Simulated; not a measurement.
{"formula": "Sc3TiTa3N8", "space_group": "R-3m", "property": "relaxed structure and formation energy", "method": {"name": "r²SCAN", "program": "dft", "known_error": "On compounds other than oxides and halides in our tests, it missed measured formation enthalpies by 0.06 eV per atom and volumes by 1.6% on average. Its competing phases and elements may have used any of our builds. Put on one zero, their energies agreed within 0.13 meV per atom in nine of ten, but about one magnetic run in fifty ended in another state."}, "notes": ["A learned potential took the relaxation's first steps, and DFT finished it. No distortion of lower symmetry was looked for, except any that an order of spins or orbitals brings, so the crystal may be unstable against one.", "The values with spin–orbit coupling rest on a further run, with no atom moved. All the others leave it out.", "The hull is built from a list of measured and predicted phases of these elements, in the same method. Most of those were relaxed by a learned potential and then loosely by DFT, which in a few left the potential's cell as it was.", "In our tests the cohesive energies of 22 transition metals missed by 0.4 eV per atom on average, and a compound carries its elements' errors in proportion.", "The states at the Fermi level are averaged over about 0.1 eV.", "A label such as N1 counts that element's sites, in the structure's order.", "The formation energy is relative to hcp Sc (ferromagnetic in r²SCAN, unlike the real metal; the moments lower that metal by about 40 meV per Sc atom), ω-Ti (lower in r²SCAN than its usual form), bcc Ta and N₂ molecules.", "Our list of phases has no other structure of this formula, so none was compared."], "structure": {"cell": {"a": 6.133, "c": 15.44}, "sites": [["Sc", "9d", 0.5, 0, 0.5], ["Ti", "3a", 0, 0, 0], ["Ta", "9e", 0.5, 0, 0], ["N", "6c", 0, 0, 0.2514], ["N", "18h", 0.162, 0.838, 0.0758]], "relaxed_in": "r²SCAN", "before_relaxation": {"source": "a calculated one from the Alexandria database", "space_group": "R-3m", "cell": {"a": 6.162, "c": 15.527}, "sites": [["Sc", "9d", 0.5, 0, 0.5], ["Ti", "3a", 0, 0, 0], ["Ta", "9e", 0.5, 0, 0], ["N", "6c", 0, 0, 0.2515], ["N", "18h", 0.1624, 0.8376, 0.0762]]}}, "values": {"formation_energy_eV_per_atom": -1.725, "energy_above_hull_meV_per_atom": 62, "cohesive_energy_eV_per_atom": 6.99, "band_gap_eV": 0.0, "states_at_fermi_level_per_eV_per_atom": 0.24, "unenhanced_sommerfeld_coefficient_mJ_per_K2_per_mol_of_atoms": 0.56, "density_g_per_cm3": 8.3, "volume_Å3_per_atom": 11.18, "magnetic_order": "none", "formation_energy_with_spin_orbit_eV_per_atom": -1.721, "band_gap_with_spin_orbit_eV": 0.0, "states_at_fermi_level_with_spin_orbit_per_eV_per_atom": 0.24, "dimensions_of_bonding": 3, "is_polar": false, "nearest_neighbours_Å": {"Ti–N": 2.08, "Ta–N": 2.14, "Sc–N": 2.2}, "neighbours": {"Sc": "6 N (2 at 2.20 and 4 at 2.24 Å), 4 Sc at 3.07 Å, 2 Ti at 3.12 Å and 4 Ta at 3.12 Å [ScN₆ octahedron, angles 83 to 97°]", "Ti": "6 N at 2.08 Å, 6 Ta at 3.07 Å and 6 Sc at 3.12 Å [TiN₆ octahedron]", "Ta": "6 N (4 at 2.14 and 2 at 2.18 Å), 4 Ta at 3.07 Å, 2 Ti at 3.07 Å and 4 Sc at 3.12 Å [TaN₆ octahedron, angles 85 to 95°]", "N1": "3 Ta at 2.18 Å and 3 Sc at 2.20 Å", "N2": "1 Ti at 2.08 Å, 2 Ta at 2.14 Å and 2 Sc at 2.24 Å"}, "lowest_mixture_of_other_formulas": [{"formula": "ScTaN2", "space_group": "P6_3/mmc", "share_of_atoms": 0.4, "formation_energy_eV_per_atom": -1.867, "structure_is_from": "the Materials Project"}, {"formula": "Ta3N5", "space_group": "Cmcm", "share_of_atoms": 0.237, "formation_energy_eV_per_atom": -1.274, "structure_is_from": "the Materials Project"}, {"formula": "Sc9TaN10", "space_group": "P-1", "share_of_atoms": 0.222, "formation_energy_eV_per_atom": -2.13, "structure_is_from": "our own calculations"}, {"formula": "Ti9N10", "space_group": "P-1", "share_of_atoms": 0.141, "formation_energy_eV_per_atom": -1.882, "structure_is_from": "our own calculations"}], "energy_above_that_mixture_meV_per_atom": 62}, "notes_on_the_results": {"notes": ["Through its 6 N, Sc shares edges with 4 Sc, 2 Ti and 4 Ta, and corners with 6 Ta. Through its 6 N, Ti shares edges with 6 Sc and 6 Ta. Through its 6 N, Ta shares edges with 4 Sc, 2 Ti and 4 Ta, and corners with 6 Sc.", "No lower state came from starting with parallel spins."]}, "run_times": {"relaxation_and_ground_state": ["The learned potential PET-MAD, first guess at the structure, which DFT may not use (15 atoms): 10 s on 4 vCPUs (Intel Xeon).", "r²SCAN single point, 5 runs (15 atoms): from 12 s (4×4×4 k-mesh, spin-polarised) to 22 s (6×6×6 k-mesh, spin-polarised, light settings) on 4 vCPUs (Intel Xeon), summing to 84 s.", "r²SCAN relaxation (15 atoms, 6×6×6 k-mesh, 5 steps): 12 s on 16 vCPUs (Intel Xeon).", "r²SCAN single point with band energies (15 atoms, 320 k-points, bands at 162 k-points): 10 s on 16 vCPUs (AMD EPYC).", "r²SCAN single point with density of states (15 atoms, 5×5×5 k-mesh, 10×10×10 k-mesh for the density of states): 15 s on 16 vCPUs (Intel Xeon).", "r²SCAN+SOC single point with density of states (15 atoms, 5×5×5 k-mesh, 10×10×10 k-mesh for the density of states): 16 s on 16 vCPUs (AMD EPYC).", "Together these used 20 vCPU-minutes."]}}